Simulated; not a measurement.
{"formula": "Tl3Mg2CdF9", "space_group": "P-3m1", "property": "effective masses", "method": {"name": "r²SCAN without spin–orbit coupling or phonons, as the bare bands' conductivity masses, averaged over each edge's carriers at 300 K", "program": "The DFT code and BoltzTraP2 26.3.1"}, "notes": ["A carrier's mass is the harmonic mean over directions.", "The distance to the next band is the least at one k-point, among the states within 0.1 eV of the edge.", "Spin–orbit coupling on its heavy atoms can change the masses markedly.", "The remaining notes are on the crystal's structure and ground state.", "Without spin–orbit coupling, the gap in r²SCAN of a halide of Tl or Pb is typically about 10% too narrow.", "With spin–orbit coupling a gap in r²SCAN is usually too narrow, so it needn't be nearer the real one than the gap without."], "caution": "Some of these results are doubtful; see the notes after them.", "values": {"electron_mass_mₑ": 0.56, "electron_masses_by_direction_mₑ": {"in the ab plane": 0.57, "along c": 0.55}, "electron_density_of_states_mass_mₑ": 1.3, "effective_density_of_conduction_states_at_300_K_per_cm3": 3.5e+19, "conduction_bottom_at": "L", "distance_to_the_next_conduction_band_eV": 1.06, "hole_mass_mₑ": 4.4, "hole_masses_by_direction_mₑ": {"in the ab plane": 3.5, "along c": 9.4}, "hole_density_of_states_mass_mₑ": 12, "effective_density_of_valence_states_at_300_K_per_cm3": 1.1e+21, "valence_top_at": "H", "distance_to_the_next_valence_band_eV": 0.17}, "structure": {"cell": {"a": 5.894, "c": 7.263}, "sites": [["Tl", "1a", 0, 0, 0], ["Tl", "2d", "1/3", "2/3", 0.3346], ["Mg", "2d", "1/3", "2/3", 0.8463], ["Cd", "1b", 0, 0, 0.5], ["F", "3e", 0.5, 0, 0], ["F", "6i", 0.1757, 0.8243, 0.6826]], "relaxed_in": "r²SCAN", "starting_structure": "a calculated one from the Alexandria database"}, "ground_state": {"method": "r²SCAN", "program": "dft", "energy_above_hull_meV_per_atom": 0, "magnetic_order": "none"}, "notes_on_the_results": {"on_the_method": {"known_error": "We have no test on bands as narrow as its holes', whose masses depend strongly on the functional, and whose real carriers often hop as small polarons."}}, "run_times": {"this_property": ["r²SCAN single point with band energies (15 atoms, 4×4×4 k-mesh, bands at 38 k-points): 7 s on 4 vCPUs (Intel Xeon).", "r²SCAN single point with band energies, 5 runs (15 atoms, 4×4×4 k-mesh): from 8 s (bands at 219 k-points) to 91 s (bands at 320 k-points) on 16 vCPUs, summing to 2.4 min.", "BoltzTraP2, band interpolation and Boltzmann transport (15 atoms, 4 bands, 634 irreducible k-points): 17 s on 4 vCPUs (Intel Xeon).", "Together these used 40 vCPU-minutes."]}}